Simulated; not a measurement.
{"formula": "Fe2TiO5", "space_group": "Cmc2_1", "property": "electric field gradients and quadrupole couplings", "method": {"name": "r²SCAN+U (U = 2.5 eV on Fe and 1.4 eV on Ti)", "program": "dft", "known_error": "In our tests on 74 crystals, none a known magnet or with a U, 83 quadrupole couplings lay typically 10% from the measured ones, but small ones can be far off, and in four salts with nearly degenerate d orbitals Fe's Mössbauer splittings were mostly 1.6 to 3 times too large."}, "notes": ["The gradients are for atoms at rest. Vzz is the tensor's principal value of largest size. A coupling is the size of eQVzz/h, for the isotope's tabulated quadrupole moment Q (Stone, IAEA, INDC(NDS)-0833, 2021). A site's number counts its element's sites in the structure's order.", "The gradients are those of the magnetic state, whose order, uneven filling of the orbitals or slight distortion can give a site a gradient or an asymmetry that the structure's symmetry forbids. Where it makes a site's atoms differ, the largest is given. An NQR line leaves out the hyperfine field of that order, which would split it.", "The remaining notes are on the crystal's structure and ground state.", "In our tests on oxides, the gap in r²SCAN with a U missed measured ones by 0.5 eV on average, and was about as often too wide as too narrow.", "r²SCAN+U can choose the wrong magnetic order, or give one to a crystal that really has none."], "caution": "Some of these results are doubtful; see the notes after them.", "values": {"sites": {"Fe1": {"Vzz_1e21_V_per_m2": 4.1, "asymmetry": 0.69}, "Fe2": {"Vzz_1e21_V_per_m2": -1.18, "asymmetry": 0.39}, "Ti": {"Vzz_1e21_V_per_m2": 2.35, "asymmetry": 0.1, "Vzz_axis": "along c", "isotope": "49Ti", "quadrupole_coupling_size_MHz": 14.0, "highest_NQR_line_MHz": 3.0}, "O1": {"Vzz_1e21_V_per_m2": 2.73, "asymmetry": 0.7, "isotope": "17O", "quadrupole_coupling_size_MHz": 1.69, "highest_NQR_line_MHz": 0.469}, "O2": {"Vzz_1e21_V_per_m2": 3.47, "asymmetry": 0.29, "isotope": "17O", "quadrupole_coupling_size_MHz": 2.15, "highest_NQR_line_MHz": 0.634}, "O3": {"Vzz_1e21_V_per_m2": 1.8, "asymmetry": 0.89, "isotope": "17O", "quadrupole_coupling_size_MHz": 1.11, "highest_NQR_line_MHz": 0.3}, "O4": {"Vzz_1e21_V_per_m2": 2.69, "asymmetry": 0.18, "isotope": "17O", "quadrupole_coupling_size_MHz": 1.67, "highest_NQR_line_MHz": 0.497}, "O5": {"Vzz_1e21_V_per_m2": 1.76, "asymmetry": 0.97, "isotope": "17O", "quadrupole_coupling_size_MHz": 1.09, "highest_NQR_line_MHz": 0.289}}}, "structure": {"cell": {"a": 3.734, "b": 9.806, "c": 9.997}, "sites": [["Fe", "4a", 0, 0.138, 0], ["Fe", "4a", 0, 0.189, 0.3184], ["Ti", "4a", 0, 0.133, 0.6289], ["O", "4a", 0, 0.0461, 0.1822], ["O", "4a", 0, 0.0494, 0.4525], ["O", "4a", 0, 0.2364, 0.8112], ["O", "4a", 0, 0.3037, 0.4971], ["O", "4a", 0, 0.3163, 0.1395]], "relaxed_in": "r²SCAN+U (U = 2.5 eV on Fe and 1.4 eV on Ti)", "starting_structure": "a calculated one from the Alexandria database"}, "ground_state": {"method": "r²SCAN+U", "program": "dft", "energy_above_hull_meV_per_atom": 19, "magnetic_order": "antiferromagnetic"}, "notes_on_the_results": {"notes": ["Among the atoms of Ti, Vzz lies along 2 different directions.", "Where the asymmetry is near 1, Vzz's sign and axis say little.", "The remaining notes are on the crystal's structure and ground state.", "In its magnetic order, a distortion shifts atoms by up to 0.01 Å, which is averaged out in the structure that is given."]}, "run_times": {"this_property": ["r²SCAN+U single point with electric field gradients (32 atoms, 120 k-points, spin-polarised): 1.7 min on 16 vCPUs (AMD EPYC)."]}}